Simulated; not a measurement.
{"what": "The passage of one Ir atom through hexagonal bilayer SiO₂ with no defect.", "series": ["Metals through hexagonal bilayer SiO₂ with no defect (the metal changes)", "Ir through openings in hexagonal bilayer SiO₂ (the opening changes)", "Ir through sheets with no defect (the sheet changes)"], "method": "Plane-wave PAW DFT in our DFT code, with a smooth cutoff about 570 eV, Gaussian smearing of 0.01 eV, a dipole correction and a search for lower electronic states at each minimum and top. Structures, and every value that names no other method, are from r²SCAN+rVV10 on Γ alone, at its own lattice constant. The values of HSE06+rVV10, rev-vdW-DF2, RPBE are single points at those structures, and not their own minima or saddles. HSE06's rVV10 has our DFT code's own fitted damping. RPBE has no dispersion. The periodic cell is neutral, with one guest, and the sheet free-standing, with no substrate, metal film or field. Energies are static, with no zero-point or thermal terms, and with collinear spin and no spin–orbit coupling.", "search": "The learned potential PET-MAD-S 1.6 proposed the structures: it dropped the atom on up to ten spots of each face (or of one, where they're alike) and put it at 16 random places in the sheet, all within 3.2 Å of the cell's middle, and relaxed 4 ways through, of which 2 had their minima relaxed in DFT. The minima and tops given here were then relaxed in r²SCAN+rVV10, with every atom free and the cell fixed, the tops by a climbing elastic band. The atom was also dropped on any of the usual sites that those lacked in r²SCAN+rVV10 itself. The path is the lowest over all those hops, which may be joined through copies by symmetry. Hops that looked far lower than the highest weren't climbed. No path was tried on which the atom stays behind in place of one of the sheet's, so a lower route may exist.", "lab_check": "The barriers are unchecked, as we found no measured one for a metal's passage through a known opening. Against related measurements, mostly on supported sheets or bulk crystals, r²SCAN+rVV10 missed two of our marks. Taking a top under the free atom's energy plus 0.3 eV as passable, it gave 4 of 5 reported outcomes (3 of them inferred with DFT's help), but not the only one that was blocked, Au at bilayer silica. For K on graphene it gave a binding 46% (0.46 eV) stronger, and a height just over 7% lower, than those on graphite, against marks of 25% and 7%. It met our marks on 6 bond lengths in graphene's holes (1.2% off on average; 4 are EXAFS fits of N-doped carbon powders) and on adatoms' sites and magnetism (5 of 6 right, but not Co's site).", "known_errors": "The search can miss a lower path or minimum. A second one, with other random starts and twice the effort, moved 5 of 58 random cases' barriers by over 0.1 eV: one down by 0.4 eV (53%), and four up by 8 to 14%. Another learned potential led DFT to a barrier over 0.1 eV lower in 2 of 27 (by 4 to 5%), and to such a deeper minimum in 1 of 28 (by 7% of its binding). Cells about twice as large moved 10 barriers by 0.05 eV on average (1.5% of their mean, but 45% of the smallest), and their binding energies by up to 7%, though the cases that depend most on the k-mesh weren't among them. In 4 cases VASP, on the same structures, differed by up to 0.02 eV in the barrier (at most 8%) and up to 0.13 eV in the binding energy (29% of that one).", "definitions": "A minimum counts if the guest has pulled none of the sheet's atoms from its place, or else only where no other was found. A landing is the lowest such one that an atom dropped from that side relaxed into, which can lie within the sheet, or at which the proposed paths stopped at over 2.6 Å from the middle on that side, if the way from there has the same top. A barrier is the path's top over that landing, so it leaves out the energy to get away again afterwards. The binding energy is the free atom's and the empty sheet's, less that of the deepest minimum that counts, which needn't lie on the path. A height is over the sheet's middle plane, as that lies about the atom. The solid metal is fcc Ir.", "doubts": ["Some of these results are doubtful; see the notes after them."], "empty_sheet": {"cell": "Si28O56", "unstrained_lattice_constant_A": 5.262, "faces_are_alike": true, "widest_straight_channel_radius_to_the_nuclei_A": 2.62, "cell_moment_muB": {"r²SCAN+rVV10": 0.0, "HSE06+rVV10": 0.0, "rev-vdW-DF2": 0.0, "RPBE": 0.0}, "highest_filled_and_lowest_empty_level_from_the_upper_vacuum_eV": {"r²SCAN+rVV10": [-8.43, -2.34], "HSE06+rVV10": [-9.31, -2.25]}}, "free_atom_moment_muB": {"r²SCAN+rVV10": 3.0, "HSE06+rVV10": 3.0, "rev-vdW-DF2": 3.0, "RPBE": 3.0}, "outcome": "A trap lies on the path, out of which the atom has to climb about 1.3 eV in r²SCAN+rVV10, more than the barrier from above. In r²SCAN+rVV10 the cell's moment is 3 μB at the upper landing and 1 at the top, so the barrier assumes that the spin changes freely on the way.", "energies": {"barrier_from_above_eV": {"r²SCAN+rVV10": 0.44, "HSE06+rVV10": 0.48, "rev-vdW-DF2": 0.27, "RPBE": 0.86}, "binding_energy_eV": {"r²SCAN+rVV10": 1.19, "HSE06+rVV10": 0.96, "rev-vdW-DF2": 1.59, "RPBE": 0.6}, "top_over_the_free_atom_eV": {"r²SCAN+rVV10": 0.07, "HSE06+rVV10": 0.26, "rev-vdW-DF2": 0.03, "RPBE": 1.05}, "top_over_the_deepest_minimum_eV": {"r²SCAN+rVV10": 1.26, "HSE06+rVV10": 1.22, "rev-vdW-DF2": 1.62, "RPBE": 1.65}, "deepest_minimum_over_the_solid_metal_eV": {"r²SCAN+rVV10": 6.39}, "top_over_the_solid_metal_eV": {"r²SCAN+rVV10": 7.65}}, "agreement": {"barrier_from_above": "The 4 functionals span 0.59 eV (134% of r²SCAN+rVV10's value), and agree on the sign.", "binding_energy": "The 4 functionals span 0.99 eV (83% of r²SCAN+rVV10's value), and agree on the sign.", "top_over_the_free_atom": "The 4 functionals span 1.02 eV, and agree on the sign."}, "landing_from_above": {"height_A": 4.38, "nearest_neighbours_A": {"O": [2.51]}, "guest_hirshfeld_moment_muB": 2.88, "guest_bader_charge_e": 0.0, "largest_move_of_a_sheet_atom_A": 0.1, "cell_moment_muB": {"r²SCAN+rVV10": 3.0, "HSE06+rVV10": 3.0, "rev-vdW-DF2": 3.0, "RPBE": 3.0}, "highest_filled_and_lowest_empty_level_from_the_upper_vacuum_eV": {"r²SCAN+rVV10": [-5.2, -3.83], "HSE06+rVV10": [-5.5, -3.38]}}, "deepest_minimum": {"height_A": 2.37, "nearest_neighbours_A": {"O": [2.0, 2.01], "Si": [2.35, 2.37]}, "guest_hirshfeld_moment_muB": 0.84, "guest_bader_charge_e": -0.22, "largest_move_of_a_sheet_atom_A": 1.43, "cell_moment_muB": {"r²SCAN+rVV10": 1.0, "HSE06+rVV10": 1.0, "rev-vdW-DF2": 1.0, "RPBE": 1.0}, "highest_filled_and_lowest_empty_level_from_the_upper_vacuum_eV": {"r²SCAN+rVV10": [-6.71, -5.18], "HSE06+rVV10": [-7.31, -4.54]}}, "top_of_the_path": {"height_A": 2.47, "nearest_neighbours_A": {"O": [2.46, 2.61, 2.63], "Si": [3.11, 3.13]}, "guest_hirshfeld_moment_muB": 0.97, "guest_bader_charge_e": 0.0, "largest_move_of_a_sheet_atom_A": 0.24, "cell_moment_muB": {"r²SCAN+rVV10": 1.0, "HSE06+rVV10": 1.0, "rev-vdW-DF2": 1.0, "RPBE": 1.0}, "highest_filled_and_lowest_empty_level_from_the_upper_vacuum_eV": {"r²SCAN+rVV10": [-4.89, -3.61], "HSE06+rVV10": [-5.0, -3.32]}, "energy_of_bending_the_sheet_alone_eV": 0.17}, "path": {"about": "From above to below, in r²SCAN+rVV10. Energies count from the landing from above, and the images' include the smearing's entropy.", "steps": [{"minimum_eV": 0.0, "height_A": 4.38, "nearest_neighbours_A": {"O": [2.51]}}, {"hop": "climbed", "top_eV": 0.44, "images_height_A": [4.38, 3.89, 3.79, 2.47, 2.08], "images_eV": [0.0, 0.06, 0.05, 0.44, -0.09], "images_cell_moment_muB": [3.0, 3.0, 3.0, 1.0, 1.0]}, {"minimum_eV": -0.09, "height_A": 2.08, "nearest_neighbours_A": {"O": [2.22, 2.22]}}, {"hop": "climbed", "top_eV": 0.4, "images_height_A": [2.08, 2.28, 2.37, 1.16, 0.0, -0.0], "images_eV": [-0.09, -0.6, -0.81, 0.4, -0.32, -0.27], "images_cell_moment_muB": [1.0, 1.0, 1.0, 1.0, 3.0, 1.0], "its_dips_relaxed": [{"minimum_eV": -0.81, "height_A": 2.37, "nearest_neighbours_A": {"O": [2.0, 2.01], "Si": [2.35, 2.37]}}]}, {"minimum_eV": -0.27, "height_A": -0.0, "nearest_neighbours_A": {"O": [2.16, 2.16, 2.31], "Si": [2.61, 2.63]}}, {"hop": "a copy of another by symmetry", "top_eV": 0.4, "images_height_A": [0.0, -0.0, -1.16, -2.37, -2.28, -2.08], "images_eV": [-0.27, -0.32, 0.4, -0.81, -0.6, -0.09], "images_cell_moment_muB": [1.0, 3.0, 1.0, 1.0, 1.0, 1.0], "its_dips_relaxed": [{"minimum_eV": -0.81, "height_A": -2.37, "nearest_neighbours_A": {"O": [2.0, 2.01], "Si": [2.35, 2.37]}}]}, {"minimum_eV": -0.09, "height_A": -2.08, "nearest_neighbours_A": {"O": [2.22, 2.22]}}, {"hop": "a copy of another by symmetry", "top_eV": 0.44, "images_height_A": [-2.08, -2.47, -3.79, -3.89, -4.38], "images_eV": [-0.09, 0.44, 0.05, 0.06, 0.0], "images_cell_moment_muB": [1.0, 1.0, 3.0, 3.0, 3.0]}, {"minimum_eV": 0.0, "height_A": -4.38, "nearest_neighbours_A": {"O": [2.51]}}]}, "structures": {"about": "Cartesian positions in Å, from r²SCAN+rVV10, of the guest and of 24 of the sheet's atoms about its way.", "cell": [[13.155, 4.557, 0.0], [-10.524, 9.114, 0.0], [0.0, 0.0, 18.0]], "empty": ["Si 0.00 3.04 1.61", "O 0.00 3.04 0.00", "Si 0.00 3.04 -1.61", "Si 2.63 1.52 1.61", "O 2.63 1.52 0.00", "Si 2.63 1.52 -1.61", "O 1.32 2.29 2.15", "O 1.31 2.26 -2.15", "O 2.62 0.00 2.15", "O 2.65 0.00 -2.15", "O -1.31 2.27 2.15", "O -1.32 2.29 -2.15", "Si 0.00 -3.04 1.61", "O 0.00 -3.04 0.00", "Si 0.00 -3.04 -1.61", "O -1.31 -2.27 2.15", "O -1.32 -2.29 -2.15", "O -2.64 0.00 2.15", "O -2.62 0.00 -2.15", "Si 2.63 -1.52 1.61", "O 2.63 -1.52 0.00", "Si 2.63 -1.52 -1.61", "O 1.32 -2.29 2.15", "O 1.31 -2.26 -2.15"], "landing_from_above": ["Ir 1.36 0.00 4.38", "Si -0.01 3.04 1.61", "O 0.00 3.04 0.00", "Si 0.00 3.04 -1.61", "Si 2.63 1.53 1.60", "O 2.64 1.50 0.00", "Si 2.63 1.52 -1.62", "O 1.35 2.35 2.13", "O 1.32 2.30 -2.14", "O 2.52 0.00 2.15", "O 2.61 0.00 -2.16", "O -1.28 2.22 2.15", "O -1.31 2.26 -2.15", "Si -0.01 -3.04 1.61", "O 0.00 -3.04 0.00", "Si 0.00 -3.04 -1.61", "O -1.28 -2.22 2.15", "O -1.31 -2.26 -2.15", "O -2.70 0.00 2.15", "O -2.65 0.00 -2.14", "Si 2.63 -1.53 1.60", "O 2.64 -1.50 0.00", "Si 2.63 -1.52 -1.62", "O 1.36 -2.35 2.13", "O 1.33 -2.30 -2.14"], "deepest_minimum": ["Ir 0.55 0.93 2.32", "Si 0.26 3.13 1.49", "O -0.26 3.09 -0.04", "Si -0.05 3.04 -1.63", "Si 2.57 1.81 1.49", "O 2.80 1.33 -0.03", "Si 2.65 1.48 -1.63", "O 1.91 3.34 1.38", "O 1.31 2.28 -2.04", "O 2.33 0.04 2.17", "O 2.59 -0.02 -2.22", "O -1.12 2.05 2.16", "O -1.32 2.24 -2.23", "Si -0.02 -3.08 1.62", "O -0.02 -3.07 0.02", "Si -0.02 -3.07 -1.60", "O -1.27 -2.20 2.16", "O -1.33 -2.30 -2.13", "O -2.73 -0.01 2.15", "O -2.65 -0.02 -2.14", "Si 2.57 -1.51 1.60", "O 2.58 -1.50 0.00", "Si 2.60 -1.52 -1.62", "O 1.34 -2.40 2.16", "O 1.30 -2.31 -2.14"], "top_of_the_path": ["Ir 0.04 -0.02 2.48", "Si 0.01 3.07 1.60", "O 0.00 3.06 0.00", "Si 0.00 3.04 -1.61", "Si 2.62 1.54 1.60", "O 2.63 1.52 0.00", "Si 2.63 1.52 -1.61", "O 1.43 2.50 2.15", "O 1.32 2.30 -2.15", "O 2.48 0.00 2.17", "O 2.61 0.00 -2.15", "O -1.27 2.24 2.16", "O -1.31 2.27 -2.14", "Si 0.02 -3.07 1.61", "O 0.01 -3.06 0.00", "Si 0.00 -3.04 -1.61", "O -1.28 -2.25 2.16", "O -1.31 -2.27 -2.14", "O -2.75 0.00 2.18", "O -2.64 0.00 -2.14", "Si 2.62 -1.53 1.61", "O 2.63 -1.51 0.00", "Si 2.63 -1.52 -1.61", "O 1.43 -2.49 2.16", "O 1.32 -2.29 -2.15"]}, "notes_on_the_results": {"doubts": ["The top is a crossing of two electronic states, and not a smooth saddle. Other functionals would put that crossing elsewhere, so their single points there are probably too low."]}, "run_times": ["relaxation with r²SCAN+rVV10 in our DFT code (12 atoms): 12 s on 8 vCPUs (AMD EPYC).", "starting structures, relaxed by the learned potential PET-MAD-S 1.6 (84 atoms): 62 s on 4 vCPUs (AMD EPYC).", "r²SCAN+rVV10 relaxations in our DFT code, with searches for lower electronic states, 15 runs (84 to 85 atoms): 29 to 621 s each on 16 vCPUs (AMD EPYC).", "a search for resting places and paths, by the learned potential PET-MAD-S 1.6 (85 atoms): 1,143 s on 8 vCPUs (Intel Xeon).", "r²SCAN+rVV10 climbing elastic band in our DFT code, with a search for lower electronic states at its top, 8 runs (85 atoms): 902 to 2,654 s each on 16 vCPUs (AMD EPYC).", "single points in our DFT code, with searches for lower electronic states, by r²SCAN+rVV10, rev-vdW-DF2, RPBE, 5 runs (1 to 85 atoms): 101 to 303 s each on 16 vCPUs (AMD EPYC).", "HSE06+rVV10 single point in our DFT code, started from r²SCAN+rVV10's, with searches for lower electronic states, 5 runs (1 to 85 atoms): 21 to 57 s each on one H200.", "single points in our DFT code, with searches for lower electronic states, by r²SCAN+rVV10 (84 atoms): 31 s on 16 vCPUs (AMD EPYC).", "r²SCAN+rVV10 relaxation of the solid metal in our DFT code (1 atoms): 9 s on 8 vCPUs (AMD EPYC)."]}